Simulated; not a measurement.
{"formula": "NaLaMo2O8", "space_group": "I-4", "property": "orbital make-up of the electronic states", "method": {"name": "r²SCAN, with Löwdin's projections of the states", "program": "our DFT code", "known_error": "In our tests on 61 crystals, our DFT code and VASP agreed within 0.05 eV on a centre and 1 point on a share nine times in ten, but another choice of orbitals often changes a share by 10 to 60% of itself, and typically moves a centre by 0.1 eV, or by 0.3 for an early metal's d and 0.7 for a metal's p."}, "notes": ["Our DFT code projects the states on free atoms' orbitals, made orthogonal by Löwdin's method, and our own script averages over energy, so counts and shares are approximate.", "A shell's centre is the mean energy of the middle 80% of its filled states, over all its element's atoms, and its marks are the means around their 10% and 90% points. Its count includes its share of the bonds, so a formally empty shell has one too.", "What a shell has below the lowest energy that is counted, as in the 2s bands of N, O and F, is left out, so its count can be short.", "Energies are from the valence-band top, and states are counted down to −12 eV. A shell may have gaps between its marks, so its centre is a mean and needn't be a level. Weight in a distant band can pull a mark far out, and the centre too.", "The shares of the highest filled and the lowest empty state are means over any states that are degenerate with them. Those within 0.3 eV can differ, since a flatter band nearby can outweigh that state.", "The rest of the states lies in shells that aren't named, such as most elements' outer s, or in no orbital, as between the atoms. Most metals' empty p shells aren't projected on, so their neighbours' counts and shares take in part of that weight.", "The d shell of La is wide enough to take in part of the neighbours' states, so its weight in the filled states can be too high.", "The f shell of La is empty in the free atom, so its count is mixed in from other states, and its weight in the filled states depends much on the projection.", "r²SCAN puts the empty f levels of La too low, so their share of the lowest empty states can be too high.", "The remaining notes are on the crystal's structure and ground state.", "In a wide-gap oxide of Ti, V, Nb, Ta, Mo or W, the gap in r²SCAN is typically 0 to 15% below the measured edge of absorption, by our tests."], "structure": {"cell": {"a": 5.343, "c": 11.607}, "sites": [["Na", "2a", 0, 0, 0], ["La", "2c", 0, 0.5, 0.25], ["Mo", "2b", 0, 0, 0.5], ["Mo", "2d", 0, 0.5, 0.75], ["O", "8g", 0.1421, 0.2351, 0.4142], ["O", "8g", 0.1464, 0.7392, 0.8321]], "relaxed_in": "r²SCAN", "starting_structure": "a calculated one from the Alexandria database"}, "values": {"filled_shells": {"La 5d": {"electrons_per_atom": 1.0, "centre_eV": -2.78, "lower_mark_eV": -4.3, "upper_mark_eV": -0.9}, "La 4f": {"electrons_per_atom": 0.2, "centre_eV": -1.73, "lower_mark_eV": -3.6, "upper_mark_eV": -0.4}, "Mo 4d": {"electrons_per_atom": 3.4, "centre_eV": -3.63, "lower_mark_eV": -4.3, "upper_mark_eV": -2.7}, "O 2p": {"electrons_per_atom": 4.7, "centre_eV": -1.88, "lower_mark_eV": -4.0, "upper_mark_eV": -0.3}}, "shares_within_0.3_eV_of_the_valence_band_top_percent": {"O 2p": 97, "Mo 4d": 1, "the rest": 2}, "shares_within_0.3_eV_of_the_conduction_band_bottom_percent": {"Mo 4d": 56, "O 2p": 28, "La 5d": 7, "La 4f": 3, "the rest": 6}, "shares_of_the_highest_filled_state_percent": {"O 2p": 98, "the rest": 2}, "shares_of_the_lowest_empty_state_percent": {"Mo 4d": 58, "O 2p": 21, "La 5d": 15, "La 4f": 1, "the rest": 5}}, "ground_state": {"method": "r²SCAN", "program": "our DFT code", "energy_above_hull_meV_per_atom": 0, "magnetic_order": "none"}, "run_times": {"this_property": ["Our DFT code, r²SCAN single point with density of states (12 atoms, 5×5×5 k-mesh, 12×12×12 k-mesh for the density of states): 20 s on 16 vCPUs (AMD EPYC)."]}}